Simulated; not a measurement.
{"formula": "Fe3O4", "space_group": "Fd-3m", "property": "the elastic constants, and the bulk, shear and Young's moduli", "method": {"name": "small strains, starting from the crystal as relaxed in optB88-vdW", "program": "VASP 6.6.1", "run_in": "optB88-vdW", "as_run": ["VASP strained the relaxed crystal, in optB88-vdW."], "in_general": "The cell is strained slightly along each independent direction, its atoms are relaxed, and the elastic constants are read from the stresses, in the ground state's own method and magnetic order. The moduli are Hill's means for a dense polycrystal at 0 K. They say how a perfect crystal gives at first, and nothing of when it yields or breaks. Our DFT code, VASP or ABINIT gives the forces and stresses, and our own scripts fit the constants to them. Outside our DFT code they also relax the atoms, and they correct VASP's stress for its cutoff.", "caveats": ["The ground state's runs didn't search the filling of the open d or f shell, so a state of lower energy, perhaps with a gap, may have been missed."]}, "notes": ["VASP strained the relaxed crystal, in optB88-vdW."], "structure": {"origin_choice": 2, "cell": {"a": 8.358}, "sites": [["Fe", "8a", 0.125, 0.125, 0.125], ["Fe", "16d", 0.5, 0.5, 0.5], ["O", "32e", 0.2546, 0.2546, 0.2546]], "relaxed_in": "optB88-vdW", "starting_structure": "a measured one from the Crystallography Open Database"}, "values": {"bulk_modulus_in_GPa": null, "shear_modulus_in_GPa": null, "Young's_modulus_in_GPa": null}, "notes_on_the_results": {"notes": ["Stiffness: no result. A strained cell's calculation didn't finish."]}, "run_times": {"this_calculation": ["The learned potential PET-OMat, finite-difference Hessian to precondition DFT's relaxation, 2 runs (14 atoms): 11 to 12 s each on 4 vCPUs (AMD EPYC).", "VASP, optB88-vdW relaxation in a fixed cell for the elastic constants (14 atoms, 10×10×10 k-mesh, spin-polarised, 7 steps): 88 min on 16 vCPUs (AMD EPYC).", "VASP, optB88-vdW relaxation in a fixed cell for the elastic constants, unfinished (14 atoms, 10×10×10 k-mesh, spin-polarised): 6.0 h on 16 vCPUs (AMD EPYC).", "Together these used 119 vCPU-hours."]}}